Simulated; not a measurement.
{"formula": "Mg2OSe", "space_group": "Pmmn", "property": "point defect", "of": {"defect": "Tm on Mg's site", "site": ["Mg", "2a", 0.25, 0.25, 0.1697]}, "method": {"name": "HSE06 supercell at one k-point, with the atoms held where r²SCAN left them after a search in PBEsol, and corrected for its size, with the 4f electrons of Tm held in the core, as many as Tm³⁺ has", "program": "VASP 6.6.1, with our DFT code for the band gap and the permittivities, and pydefect 0.10.1 for the correction", "known_error": "This sort of defect wasn't checked systematically, but donors' levels deeper than 0.1 eV were 0.3 eV from measured ones on average, and anion vacancies' 0.5 eV; any level at which the 4f shell of Tm gains or loses an electron is missing, and so is any charge that needs one."}, "notes": ["Charges from +1 to −1 were calculated, in a supercell of 64 atoms whose images lie 10.9 Å apart. There, at one mean-value k-point, away from Γ, VASP relaxed eleven defect structures with PBEsol, and then, with r²SCAN, the best at each charge that the defect held. A relaxation stops, often at its first step in the second functional, once it is predicted to gain under 4 meV more in the first or 8 meV in the second, and that gain is counted. One that runs out of steps may have up to 50 meV left. The size correction (after Kumagai and Oba) uses a static permittivity of 12.6 to 15.2 by axis. Of two sites it is on the one that is lowest at a charge of +1, by 0.20 eV in PBEsol. Its other charges were started only there, and on another site its levels may differ.", "The 4f electrons of Tm are held in the core, so any band edge, level or trapping that they would bring is left out.", "Only the nearest neighbours are listed, so longer bonds may be left out.", "The remaining notes are on the crystal's structure and ground state.", "The gap in r²SCAN is typically 20 to 30% too narrow, by our tests."], "caution": "Some of these results are doubtful; see the notes after them.", "structure": {"origin_choice": 2, "cell": {"a": 3.684, "b": 4.047, "c": 8.092}, "sites": [["Mg", "2a", 0.25, 0.25, 0.1697], ["Mg", "2b", 0.25, 0.75, 0.4538], ["O", "2a", 0.25, 0.25, 0.4237], ["Se", "2a", 0.25, 0.25, 0.8339]], "relaxed_in": "r²SCAN", "starting_structure": "a calculated one from the Alexandria database"}, "values": {"host_band_gap_eV": 3.57, "stable_charges": [1, 0], "further_charges_may_be_stable": true, "transition_levels": [{"charges": "+1/0", "above_valence_band_eV": null, "below_conduction_band_eV": null}]}, "ground_state": {"method": "r²SCAN", "program": "our DFT code", "energy_above_hull_meV_per_atom": 71, "magnetic_order": "none"}, "notes_on_the_results": {"notes": ["VASP then ran HSE06 on two of the defect's structures and on the perfect cell, with the atoms held. Those are the states that were stable in r²SCAN or might become so, and the hybrid hasn't tested any other charge. The valence-band top is the perfect cell's highest level, moved by r²SCAN's step from its k-point to the true top, and the gap of 3.6 eV is HSE06's by our DFT code.", "As the Fermi level rises through the gap, the defect's charge goes from +1 to 0. (+1/0) isn't settled: at a charge of 0, the study in r²SCAN, with self-interaction taken out, traps its electron, and the hybrid binds it less than that study does, and by under 0.6 eV if at all, on a structure from that study. It isn't known whether the defect can turn negative.", "Counting from the valence-band top, the study from r²SCAN's energies, in the same gap, has (+1/0) at 2.95 eV. That study's energy at a charge of 0 isn't plain r²SCAN's, whose self-interaction tends to spread a carrier. The trapped electron's energy is taken from its orbital, as calculated in the same structure without that carrier.", "At a charge of +1, it has 1 O at 2.16 Å and 5 Se at 2.75 to 2.79 Å, where Mg had 1 O at 2.06 Å and 5 Se at 2.73 Å.", "With self-interaction taken out, the study in r²SCAN traps an electron 0.62 eV from the conduction-band bottom, at a charge of 0. Methods can differ by half an eV or more on such a carrier, even on one structure.", "These further numbers aren't settled. A state at a charge of 0 isn't counted, since a carrier is bound less than in r²SCAN with its self-interaction taken out. If it is counted, then by HSE06's own states, at +1 and 0, (+1/0) lies 0.12 eV below the conduction-band bottom.", "No starting structure put a second electron into the first one's distortion, so a state with two may lie lower than any here, which would deepen its level or add one.", "HSE06 often makes so wide a gap too narrow, by a few tenths of an eV or, in the widest, by over 2 eV, so levels may lie further from one edge or both than is given, and one just inside the true gap may be missed."]}, "run_times": {"this_property": ["Our DFT code, r²SCAN single point (8 atoms, 72 k-points): 5 s on 4 vCPUs (Intel Xeon 6975P-C).", "Our DFT code, HSE06 single point with band energies (8 atoms, 75 k-points, bands at 3 k-points): 28 s on 16 vCPUs (Intel Xeon).", "Our DFT code, r²SCAN single point with band energies (8 atoms, 160 k-points, bands at 4 k-points): 5 s on 4 vCPUs (AMD EPYC 9R45).", "Our DFT code, r²SCAN DFPT Γ-point phonons, permittivity and Born charges with their ground state (8 atoms, 72 k-points, 500-point k-mesh for the density and further k-points of its own for the field's response): 26 s on 16 vCPUs (AMD EPYC).", "pydefect, finite-size charge corrections, 17 runs: 2 to 4 s each on 4 vCPUs (AMD EPYC), summing to 47 s.", "Its runs, timed or not, include those on the perfect crystal, and the semilocal search for the defect's structures."]}}